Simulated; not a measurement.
{"formula": "BaPd2Si2", "space_group": "C2/c", "property": "electric field gradients and quadrupole couplings", "method": {"name": "r²SCAN", "program": "our DFT code", "known_error": "In our tests on 74 crystals, 83 quadrupole couplings of various elements lay typically 10% from the measured ones, and within 25% four times in five, though small ones can be far off."}, "notes": ["The gradients are for atoms at rest. Vzz is the tensor's principal value of largest size. A coupling is the size of eQVzz/h, for the isotope's tabulated quadrupole moment Q (Stone, IAEA, INDC(NDS)-0833, 2021).", "The gradient at Pd is what is left of large parts that cancel. In our repeats of gradients over 0.3 × 10²¹ V/m² that passed our other checks, our DFT code's and VASP's sizes differed by over a quarter at 3 of 36 sites of Pd and 12 of 55 of Pt."], "caution": "Some of these results are doubtful; see the notes after them.", "structure": {"cell": {"a": 10.726, "b": 6.855, "c": 7.827, "beta": 131.24}, "sites": [["Ba", "4e", 0, 0.1213, 0.25], ["Pd", "8f", 0.1195, 0.4057, 0.7056], ["Si", "8f", 0.1748, 0.3339, 0.0562]], "relaxed_in": "r²SCAN", "starting_structure": "a guess, made by putting other elements into another crystal's structure, and relaxing or resizing it with learned potentials"}, "values": {"sites": {"Ba": {"Vzz_1e21_V_per_m2": 3.83, "asymmetry": 0.71, "Vzz_axis": "at 61° to its shortest bond (to Si)", "isotope": "137Ba", "quadrupole_coupling_size_MHz": 21.9, "highest_NQR_line_MHz": 11.8}, "Pd": {"Vzz_1e21_V_per_m2": 6.58, "asymmetry": 0.97, "isotope": "105Pd", "quadrupole_coupling_size_MHz": 105, "highest_NQR_line_MHz": 27.9}, "Si": {"Vzz_1e21_V_per_m2": -3.11, "asymmetry": 0.86}}}, "ground_state": {"method": "r²SCAN", "program": "our DFT code", "energy_above_hull_meV_per_atom": 0, "magnetic_order": "none"}, "notes_on_the_results": {"notes": ["At Pd and Si, a coarser mesh of k-points may change the gradient by up to a quarter, or by 0.04 × 10²¹ V/m² where it is small.", "Where the asymmetry is near 1, Vzz's sign and axis say little."]}, "run_times": {"this_property": ["Our DFT code, r²SCAN single point with electric field gradients, 2 runs (10 atoms): 16 s (864 k-points) and 33 s (1,872 k-points) on 16 vCPUs (AMD EPYC)."]}}